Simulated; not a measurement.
{"formula": "CaAgO2", "space_group": "C2/m", "property": "Bader charges", "method": {"name": "r²SCAN, with Bader's analysis of the density", "program": "our DFT code", "known_error": "In our tests on over 100 crystals, our DFT code's and VASP's mean charges of an element differed by 0.01 e in the median, and by about 0.3 e at most, in perchlorates, where our DFT code's match a calculation with all the electrons."}, "notes": ["Sites are numbered by element in the order of the structure's list, and are given only where an element's atoms differ by 0.05 e or more.", "A Bader charge is not an oxidation state: in a salt it's usually smaller, and in an alloy it also counts how the atoms share the space.", "Our own script averages the atoms' charges, and gives any maximum of the density on a bond between two like atoms of a non-metal or metalloid to those atoms.", "Electrons between the atoms, as in an electride, count as an atom's unless the density has a maximum there."], "caution": "The crystal's structure or ground state is in some doubt; see the notes after the results.", "structure": {"cell": {"a": 6.818, "b": 9.211, "c": 3.403, "beta": 91.44}, "sites": [["Ag", "2a", 0, 0, 0], ["Ag", "2b", 0, 0.5, 0], ["Ca", "4f", 0.25, 0.25, 0.5], ["O", "4g", 0, 0.2286, 0], ["O", "4i", 0.2499, 0, 0.3636]], "relaxed_in": "r²SCAN", "starting_structure": "a calculated one from the Alexandria database"}, "values": {"mean_charges_e": {"Ag": 0.82, "Ca": 1.57, "O": -1.2}, "charges_of_unlike_sites_e": {"Ag1": 0.98, "Ag2": 0.66, "O1": -1.26, "O2": -1.13}, "mean_basin_volumes_Å3": {"Ag": 15.9, "Ca": 11.5, "O": 13.0}}, "ground_state": {"method": "r²SCAN", "program": "our DFT code", "energy_above_hull_meV_per_atom": 0, "magnetic_order": "none"}, "notes_on_the_results": {"notes": ["The remaining notes are on the crystal's structure and ground state.", "The ground state's bands, in r²SCAN, touch or overlap only slightly, and that functional can close a real gap."]}, "run_times": {"this_property": ["Our DFT code, r²SCAN single point with Bader charges (8 atoms, 864 k-points): 11 s on 16 vCPUs (AMD EPYC)."]}}